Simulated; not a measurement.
{"formula": "Nb8PdGe2Sb4", "space_group": "I-42m", "property": "relaxed structure and formation energy", "method": {"name": "r²SCAN", "program": "dft", "known_error": "On compounds other than oxides and halides in our tests, it missed measured formation enthalpies by 0.06 eV per atom and volumes by 1.6% on average. Its competing phases and elements may have used any of our builds. Put on one zero, their energies agreed within 0.13 meV per atom in nine of ten, but about one magnetic run in fifty ended in another state."}, "notes": ["A learned potential took the relaxation's first steps, and DFT finished it. No distortion of lower symmetry was looked for, except any that an order of spins or orbitals brings, so the crystal may be unstable against one.", "The values with spin–orbit coupling rest on a further run, with no atom moved. All the others leave it out.", "The hull is built from a list of measured and predicted phases of these elements, in the same method. Most of those were relaxed by a learned potential and then loosely by DFT, which in a few left the potential's cell as it was.", "In our tests the cohesive energies of 22 transition metals missed by 0.4 eV per atom on average, and a compound carries its elements' errors in proportion.", "The states at the Fermi level are averaged over about 0.1 eV.", "Our list of phases has no other structure of this formula, so none was compared."], "structure": {"cell": {"a": 10.525, "c": 5.04}, "sites": [["Nb", "16j", 0.0819, 0.2884, 0.2444], ["Pd", "2a", 0, 0, 0], ["Ge", "4c", 0, 0.5, 0], ["Sb", "8i", 0.1521, 0.1521, 0.7267]], "relaxed_in": "r²SCAN", "before_relaxation": {"source": "a calculated one, made by putting other elements into a structure from the Materials Project or the Crystallography Open Database and relaxing it with the learned potential PET-OMat", "space_group": "I-42m", "cell": {"a": 10.549, "c": 5.084}, "sites": [["Nb", "16j", 0.0837, 0.2884, 0.2426], ["Pd", "2a", 0, 0, 0], ["Ge", "4c", 0, 0.5, 0], ["Sb", "8i", 0.1503, 0.1503, 0.7213]]}}, "values": {"formation_energy_eV_per_atom": -0.423, "energy_above_hull_meV_per_atom": 19, "cohesive_energy_eV_per_atom": 5.32, "band_gap_eV": 0.0, "states_at_fermi_level_per_eV_per_atom": 0.52, "unenhanced_sommerfeld_coefficient_mJ_per_K2_per_mol_of_atoms": 1.22, "density_g_per_cm3": 8.82, "volume_Å3_per_atom": 18.61, "magnetic_order": "none", "formation_energy_with_spin_orbit_eV_per_atom": -0.422, "band_gap_with_spin_orbit_eV": 0.0, "states_at_fermi_level_with_spin_orbit_per_eV_per_atom": 0.52, "dimensions_of_bonding": 3, "is_polar": false, "nearest_neighbours_Å": {"Ge–Ge": 2.52, "Pd–Sb": 2.65, "Nb–Ge": 2.69}, "neighbours": {"Nb": "2 Ge at 2.69 and 2.71 Å, 4 Sb at 2.85 to 3.07 Å, 7 Nb at 3.01 to 3.38 Å and 1 Pd at 3.39 Å", "Pd": "4 Sb at 2.65 Å and 8 Nb at 3.39 Å", "Ge": "2 Ge at 2.52 Å and 8 Nb (4 at 2.69 and 4 at 2.71 Å)", "Sb": "1 Pd at 2.65 Å and 8 Nb at 2.85 to 3.07 Å"}, "shortest_distances_of_other_pairs_Å": {"Sb–Sb": 3.85}, "lowest_mixture_of_other_formulas": [{"formula": "Nb5Sb4", "space_group": "I4/m", "share_of_atoms": 0.371, "formation_energy_eV_per_atom": -0.367, "structure_is_from": "the Materials Project"}, {"formula": "Nb5Ge3", "space_group": "I4/mcm", "share_of_atoms": 0.356, "formation_energy_eV_per_atom": -0.555, "structure_is_from": "Alexandria"}, {"formula": "Nb3Sb", "space_group": "Pm-3n", "share_of_atoms": 0.14, "formation_energy_eV_per_atom": -0.364, "structure_is_from": "the Materials Project"}, {"formula": "PdSb", "space_group": "P6_3/mmc", "share_of_atoms": 0.133, "formation_energy_eV_per_atom": -0.429, "structure_is_from": "the Materials Project"}], "energy_above_that_mixture_meV_per_atom": 19}, "notes_on_the_results": {"notes": ["The formation energy is relative to bcc Nb, fcc Pd (ferromagnetic in r²SCAN, unlike the real metal; the moments lower that metal by about 10 meV per Pd atom), diamond Ge and rhombohedral Sb.", "No lower state came from starting with parallel or opposed spins."]}, "run_times": {"relaxation_and_ground_state": ["The learned potential PET-MAD, first guess at the structure, which DFT may not use (15 atoms): 12 s on 4 vCPUs (AMD EPYC).", "r²SCAN single point, 6 runs (15 atoms): from 27 s (160 k-points, light settings) to 1.7 min (320 k-points) on 4 vCPUs (Intel Xeon), summing to 5.8 min.", "r²SCAN single point, 5 runs (spin-polarised, light settings): from 9 s (15 atoms, 160 k-points) to 49 s (30 atoms, 80 k-points) on 16 vCPUs, summing to 2.4 min.", "r²SCAN relaxation (15 atoms, 160 k-points, 5 steps): 26 s on 16 vCPUs (Intel Xeon).", "r²SCAN single point with band energies (15 atoms, 160 k-points, bands at 129 k-points): 42 s on 16 vCPUs (Intel Xeon).", "r²SCAN single point with density of states (15 atoms, 81 k-points, 648-point k-mesh for the density of states): 9 s on 16 vCPUs (AMD EPYC).", "r²SCAN+SOC single point with density of states (15 atoms, 81 k-points, 648-point k-mesh for the density of states): 34 s on 16 vCPUs (AMD EPYC).", "Together these used 92 vCPU-minutes."]}}